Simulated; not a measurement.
{"formula": "RbH2PO4", "space_group": "P2_1/m", "property": "Seebeck coefficient against doping and temperature", "of": {"carriers": "holes"}, "method": {"name": "Boltzmann equation at a constant relaxation time, on r²SCAN's bands with spin–orbit coupling", "program": "The DFT code and BoltzTraP2 26.3.1", "known_error": "In our only tests with gaps over 1 eV in r²SCAN, on three oxides and TiCoSb, whose gaps reach 2.2 eV, it fell short of all 14 measured coefficients, typically by a third."}, "notes": ["BoltzTraP2 interpolated the bands from 201 k-points that symmetry leaves distinct, and misses further points near the edges by about 1 meV.", "Each mass is that of one parabolic band with as many holes and the same conductivity or Seebeck coefficient.", "The values without an axis are for grains of all orientations side by side. In so low a symmetry the axes are the conductivity's principal ones, which are found anew at each doping and temperature.", "While one sign of carrier conducts, the coefficient depends on how the relaxation time changes with energy, and not on its length. The second set of values has scattering in proportion to the density of states, which in doped crystals missed measurements by more, nearly always falling short, and sometimes had the wrong sign.", "Doping only moves the Fermi level in the static crystal's bands, which is crude at 10²¹ per cm³. Phonon drag and polarons are left out, and whether the crystal can be so doped or so heated isn't calculated.", "The remaining notes are on the crystal's structure and ground state.", "The gap in r²SCAN is typically 20 to 30% too narrow, by our tests."], "caution": "Some of these results are doubtful; see the notes after them.", "structure": {"cell": {"a": 4.875, "b": 6.021, "c": 7.481, "beta": 107.49}, "sites": [["Rb", "2e", 0.2751, 0.25, 0.7444], ["H", "2a", 0, 0, 0], ["H", "2e", 0.6823, 0.25, 0.3718], ["P", "2e", 0.211, 0.25, 0.2451], ["O", "2e", 0.5015, 0.25, 0.4099], ["O", "2e", 0.9726, 0.25, 0.3341], ["O", "4f", 0.2126, 0.0401, 0.1262]], "relaxed_in": "r²SCAN", "starting_structure": "a calculated one from the Materials Project"}, "values": {"net_doping_per_cm3": [1e+18, 1e+19, 1e+20, 1e+21], "seebeck_coefficient_microvolt_per_K": {"300 K": [707, 509, 313, 129], "600 K": [774, 576, 378, 182], "900 K": [804, 605, 407, 208]}, "seebeck_coefficient_with_scattering_by_density_of_states_microvolt_per_K": {"300 K": [656, 458, 264, 100], "600 K": [745, 546, 349, 160], "900 K": [782, 584, 386, 189]}, "seebeck_coefficient_by_axis_microvolt_per_K": {"best conducting": {"300 K": [717, 519, 322, 139], "600 K": [781, 582, 384, 186], "900 K": [803, 604, 406, 205]}, "second": {"300 K": [695, 497, 300, 110], "600 K": [761, 563, 365, 171], "900 K": [808, 610, 412, 218]}, "third": {"300 K": [662, 463, 265, 76], "600 K": [739, 541, 343, 157], "900 K": [802, 604, 406, 218]}}, "conductivity_over_relaxation_time_1e18_per_ohm_m_s": {"300 K": [0.0053, 0.053, 0.52, 4.6], "600 K": [0.0042, 0.042, 0.41, 3.8], "900 K": [0.0033, 0.033, 0.33, 3.1]}, "conductivity_over_relaxation_time_by_axis_1e18_per_ohm_m_s": {"best conducting": {"300 K": [0.011, 0.11, 1.1, 10], "600 K": [0.0095, 0.095, 0.95, 9.0], "900 K": [0.0077, 0.077, 0.77, 7.2]}, "second": {"300 K": [0.0029, 0.029, 0.29, 2.4], "600 K": [0.0021, 0.021, 0.2, 1.8], "900 K": [0.0016, 0.016, 0.16, 1.5]}, "third": {"300 K": [0.0016, 0.016, 0.16, 1.0], "600 K": [0.00089, 0.0089, 0.087, 0.69], "900 K": [0.00065, 0.0065, 0.064, 0.57]}}, "fermi_level_below_the_valence_band_top_eV": {"300 K": [-0.15, -0.09, -0.03, 0.05], "600 K": [-0.36, -0.24, -0.12, 0.02], "900 K": [-0.58, -0.41, -0.23, -0.03]}, "conductivity_mass_in_electron_masses": {"300 K": [5.4, 5.4, 5.4, 6.1], "600 K": [6.8, 6.8, 6.8, 7.4], "900 K": [8.5, 8.5, 8.5, 9.1]}, "seebeck_mass_in_electron_masses": {"300 K": [5.2, 5.2, 5.2, 5.0], "600 K": [4.4, 4.4, 4.4, 4.1], "900 K": [3.7, 3.7, 3.7, 3.4]}, "highest_power_factor_over_relaxation_time_1e10_W_per_m_K2_s": {"300 K": 8.2, "600 K": 13, "900 K": 13}, "doping_at_that_power_factor_per_cm3": {"300 K": 6e+20, "600 K": 1e+21, "900 K": 1e+21}, "seebeck_coefficient_at_that_power_factor_microvolt_per_K": {"300 K": 166, "600 K": 185, "900 K": 208}, "gap_of_these_bands_eV": 5.94}, "ground_state": {"method": "r²SCAN", "program": "dft", "energy_above_hull_meV_per_atom": 12, "magnetic_order": "none"}, "notes_on_the_results": {"notes": ["The holes are so heavy that they may hop rather than move in bands, which the calculation assumes.", "The bands have a gap of 5.94 eV, against a gap of 5.94 eV without spin–orbit coupling.", "Within 0.3 eV of their top, the valence bands have maxima at the zone-boundary point k = (0.5, 0, −0.5) (one valley) and at Γ (one valley, 0.18 eV lower). Here k is in the reciprocal axes of the conventional cell. Valleys with a barrier of under 15 meV between them count as one.", "The highest power factor is sought among the dopings of 10¹⁷ to 10²¹ per cm³ that give the coefficient the carriers' own sign, and leave the Fermi level within 0.5 eV of the gap. At 900 K it is still rising at one of those limits.", "The remaining notes are on the crystal's structure and ground state.", "The crystal lies 12 meV per atom above another structure of this formula, one from the Materials Project in space group Fdd2."]}, "run_times": {"this_property": ["r²SCAN+SOC single point with band energies, 3 runs (16 atoms, 54 k-points): from 11 s (bands at 42 k-points) to 30 s (bands at 57 k-points) on 16 vCPUs, summing to 56 s.", "BoltzTraP2, band interpolation and Boltzmann transport (16 atoms, 7 bands, 201 irreducible k-points): 5 s on 4 vCPUs (AMD EPYC).", "BoltzTraP2, band interpolation and search for valleys (16 atoms, 7 bands, 201 irreducible k-points): 3 s on 4 vCPUs (AMD EPYC).", "Together these used 15 vCPU-minutes."]}}